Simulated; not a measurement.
{"film": "amorphous In–Ga–Zn oxide (In:Ga:Zn = 5:1:3)", "defect": "one added H", "method": "Plane-wave PAW DFT in VASP 6.6.1, with the potentials In_d, Ga_d_GW, Zn, O and H, at 450 eV, in a periodic amorphous cell of about 72 metal atoms, made self-consistent at the one k-point (¼, ¼, ¼). Each run begins with a rough one in PBEsol, which in a charged cell gives a BRMIX warning, as it starts from neutral atoms. Every run is a single point at a structure that r²SCAN relaxed in our DFT code, in a cell that a learned potential had quenched. A defect's structure is a minimum from a search about one site. It needn't be the lowest there, nor its charge the stable one. The cell has one defect for about 100 O, and a uniform background cancels any charge. Its O are matched to the perfect film's by the least movement, which also names any vacant site, and a distance from the defect is from the nearest of that site and its H. r²SCAN and LAK are meta-GGAs, and HSE06 is a screened hybrid. A quadrupole coupling, as NMR sees it, is C_Q = eQV_zz/h, where V_zz is the largest principal value in size of the electric field gradient at the nucleus, with the atoms at rest and no spin. η is that tensor's asymmetry, from 0 to 1, and near 1 the sign of C_Q means little. Q is 2.85783 for ²H, −25.58 for ¹⁷O, 772 for ¹¹⁵In, 107 for ⁷¹Ga and 122 for ⁶⁷Zn, in mb (Pyykkö, Mol. Phys. 116, 1328, 2018), the last good to 8%. The cores are frozen, so their polarisation is left out. The atoms described are any H, any hydroxyl's O, the nearest metal to any H on metal and, where electrons are trapped, the nearby metal or pair of metals whose spheres gain most s electrons in r²SCAN. Beside an H, those must also match the metals that hold the electrons in our DFT code. If that leaves no O or no metal, the most changed one is added, which is that within 4 Å whose 1s level the defect moves most, up or down. In, Ga and Zn count as bonded to O within 2.65, 2.35 and 2.5 Å, and to H within 2.45, 2.2 and 2.25, and H to O within 1.3.", "film's_making": "The film is modelled by 6 cubic, periodic and stoichiometric cells of 168 atoms, with no surface and no hydrogen of their own. A learned potential cooled each from a melt, at 10 K/ps from 1,900 to 700 K, at no pressure. 2 more of this film's cells were dropped for beginning to crystallise. r²SCAN relaxed the cells to zero pressure, though a cube keeps a shear stress of about 1 GPa, and aged them: it put a vacancy (neutral, and +2) or a proton at each O, or a hydride beside each metal atom, relaxed, undid that and relaxed again, and kept any form that was over 0.04 eV lower with no O–O or metal–metal bond. A wider search can still find lower ones. A sputtered or ALD film isn't made so, and its structure may differ.", "known_errors": "Against PySCF's r²SCAN with all electrons in 11 small molecules, the gradients at In, Ga and Zn were on average 10 to 12% too small with the usual potentials, and 2 to 4% with semicore ones, which free the next s and p shells. With either they were about 4% too small at O, and 3% too large at H. In four cells of amorphous InGaZnO₄, semicore potentials raised In's by 10%, Ga's by 9% and Zn's by 4%. No value here is corrected for that. In five defects' cells with the usual potentials, a cutoff of 600 eV or four k-points moved an element's in r²SCAN by under 1% on average. No larger cell was tried, and no second code has repeated a film.", "lab_check": "Against seven measured couplings of Zn, Ga and O in crystalline oxides and hydroxides, r²SCAN's median miss was 20%, which misses our bar of 15%, LAK's 20% and HSE06's 18%. r²SCAN's were 20 to 26% too small at three Ga, 43% at the one Zn, and up to 17% too large at three O. With semicore potentials, which we tried afterwards, its median miss was 18%. We found none at In or H, or in a film.", "series": "Quadrupole couplings: added H atoms in amorphous In–Ga–Zn oxide (In:Ga:Zn = 5:1:3)", "cell": {"name": "cell 6, site 122", "atoms_with_no_defect": "In40 Ga8 Zn24 O96", "side_Å": 12.89, "film's_density_g/cm³": 6.31}, "charge": "−1", "hydrogen_is": "H on metal", "atoms_within_4_Å_of_the_defect_or_described_below,_by_their_numbers_in_this_cell,_xyz_in_Å": "H 168: 0.00 0.00 0.00; In 25: -0.24 -0.05 1.75; In 10: 1.23 1.39 -0.75; O 88: 1.40 -0.61 -1.65; O 140: -0.73 2.19 -0.66; Zn 60: 2.07 -1.46 0.08; O 102: -2.30 0.15 1.17; O 132: 0.84 -1.86 1.65; O 150: 2.47 0.65 0.83; Zn 66: -2.40 1.09 -0.57; O 129: -2.15 -0.38 -1.87; In 16: -0.33 -1.56 -2.46; O 122: -0.93 -2.80 -0.95; O 95: 0.09 1.97 2.47; Zn 52: 0.25 -3.32 0.41; Zn 53: -3.18 -1.61 0.69; In 8: -0.73 3.50 0.98; O 124: 1.46 3.38 0.53; O 109: -0.91 -0.30 3.67; O 79: -0.59 1.81 -3.44; O 127: 1.95 -3.43 -0.64", "about_this_form": ["This form came from a search for H on metal, which usually isn't the lowest at this charge: in r²SCAN a hydroxyl beside a metal–metal bond is often lower."], "nuclei": [{"nucleus": "²H of atom 168", "is": "an H on metal", "neighbours_(and_how_many_O_each_metal_has)": "In at 1.77 Å (4 O), In at 2.00 Å (5 O); nearest O at 2.24 and 2.40 Å", "C_Q_MHz": {"r²SCAN": 0.056, "LAK": 0.058, "HSE06": 0.057}, "η": {"r²SCAN": 0.31, "LAK": 0.3, "HSE06": 0.34}}, {"nucleus": "¹⁷O of atom 122", "is": "the most changed O within 4 Å", "neighbours_(and_how_many_O_each_metal_has)": "Zn at 1.88 Å (4 O), In at 2.05 Å (5 O), In at 2.09 Å (6 O)", "from_the_defect_Å": 3.1, "in_the_perfect_film": "Zn at 1.90 Å (4 O), Zn at 2.10 Å (4 O), In at 2.11 Å (6 O), In at 2.15 Å (6 O)", "moved_from_there_Å": 0.28, "in_the_perfect_film_in_r²SCAN": {"C_Q_MHz": -1.91, "η": 0.72}, "C_Q_MHz": {"r²SCAN": 4.22, "LAK": 3.9, "HSE06": 4.45}, "η": {"r²SCAN": 0.5, "LAK": 0.54, "HSE06": 0.47}}, {"nucleus": "¹¹⁵In of atom 25", "is": "the nearest metal to an H on metal", "neighbours": "O at 2.05, 2.11, 2.15 and 2.18 Å; H at 1.77 Å; nearest metal Zn at 3.18 Å", "from_the_defect_Å": 1.77, "in_the_perfect_film": "O at 2.10, 2.10, 2.15, 2.17, 2.36 and 2.48 Å; nearest metal Zn at 3.14 Å", "moved_from_there_Å": 0.2, "in_the_perfect_film_in_r²SCAN": {"C_Q_MHz": -127, "η": 0.59}, "C_Q_MHz": {"r²SCAN": -350, "LAK": -351, "HSE06": -365}, "η": {"r²SCAN": 0.91, "LAK": 0.9, "HSE06": 0.91}}], "other_atoms_within_4_Å": {"columns": "the atom (and its neighbours), its distance from the defect in Å, C_Q in MHz in the perfect film in r²SCAN, the same here in r²SCAN, LAK and HSE06, and η here in r²SCAN", "rows": ["In 10 (5 O and 1 H, was 5 O) 2.00 -246 194 192 204 0.75", "O 88 (In3Zn) 2.24 -1.33 1.39 1.38 1.45 0.71", "O 140 (In3Zn) 2.40 -2.90 -2.69 -2.64 -2.73 0.64", "Zn 60 (5 O) 2.53 -11.3 -12.9 -13.2 -13.1 0.53", "O 102 (In2Zn2) 2.58 2.63 -2.12 -2.13 -2.17 0.74", "O 132 (InZn3) 2.63 3.79 2.82 2.58 2.98 0.22", "O 150 (In3Zn, was In4Zn) 2.68 -2.27 3.35 3.08 3.61 0.65", "Zn 66 (5 O) 2.69 -12.1 -14.3 -14.5 -14.5 0.33", "O 129 (InGaZn2) 2.88 -1.95 -1.51 -1.49 -1.52 0.61", "In 16 (5 O, was 6 O) 2.93 -198 -265 -263 -280 0.74", "O 95 (In4) 3.16 -1.55 -1.41 -1.35 -1.51 0.56", "Zn 52 (4 O) 3.36 -19.6 -21.5 -21.8 -22.5 0.45", "Zn 53 (4 O) 3.63 18.3 21.3 21.9 21.7 0.34", "In 8 (6 O) 3.71 -114 -181 -180 -189 0.96", "O 124 (In4) 3.72 -2.65 -2.67 -2.49 -2.84 0.73", "O 109 (In3Zn) 3.79 -2.77 2.47 2.25 2.66 0.74", "O 79 (In2Ga) 3.93 2.92 3.90 3.58 4.15 0.28", "O 127 (In2Zn2) 4.00 3.60 3.46 3.16 3.70 0.09"]}, "run_times": ["r²SCAN ground state, with core levels and field gradients, in VASP, 2 runs (168 to 169 atoms): 642 to 766 s each on 16 vCPUs (AMD EPYC, Intel Xeon).", "LAK ground state, with core levels and field gradients, in VASP (169 atoms): 659 s on 16 vCPUs (Intel Xeon).", "HSE06 ground state, with core levels and field gradients, in VASP (169 atoms): 2,842 s on 16 vCPUs (AMD EPYC)."]}